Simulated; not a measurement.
{"series": "The Si adatom on MoSi2 (C11b)", "what_changes": "the face", "about": "These values are gathered from the members' own records, and the series may have further members that aren't given here. A pair of members is compared in the methods that have both. The methods disagree on it if two put it in opposite orders, each by more than any stated margin, and it's otherwise too close to tell if one is within that margin. Signs are counted likewise. A percentage is null where the mean size is within the margin. Agreement between methods doesn't show that they're right.", "quantities": [{"quantity": "its migration barrier in the easiest direction, in eV", "methods_and_checks": ["Plane-wave DFT, on the structures of each member's meta-GGA, which began from a learned potential's search. PBEsol and RPBE are single points. A migration barrier is the highest saddle of the lowest route found on which the defect advances without end, over the lowest form that has the same atoms, which needn't lie on that route. The faces are bare and relaxed, and are ideal cuts unless a note says otherwise. A plane's energy here is the mean of an ideal cut's two sides, so a single face of another plane can be lower. This method missed its lab check. The main method differed from 11 measured barriers of a metal's own adatom, on faces of Al, Cu, Ir, Rh and W, by 22% on average (9 too high), and gave no value for 1 more. Our limit for passing is 20%. Vacancies, formation energies and compounds' faces are unchecked."], "members": [{"member": "(001)"}, {"member": "(101)", "note": "Its cell has 80 sites. In r²SCAN the Si adatom on (101) forms for under 0.15 eV, so in equilibrium this face wouldn't stay as it was cut.", "r²SCAN": 0.31, "PBEsol": 0.42, "RPBE": 0.38}, {"member": "(103)", "note": "Its cell has 75 sites. From the route's own lowest form its barrier is 0.31 eV in r²SCAN. Some of its structures, but not all, have moments on the slab's held underside, and their magnetism lowers them by up to 0.02 eV in r²SCAN. So that much of its energies' differences may not be the defect's own. In r²SCAN the Mo vacancy on (103) forms for under 0.15 eV, so in equilibrium this face wouldn't stay as it was cut. In r²SCAN the Si adatom on (103) forms for under 0.15 eV, so in equilibrium this face wouldn't stay as it was cut.", "r²SCAN": 0.57, "PBEsol": 0.56, "RPBE": 0.52}, {"member": "(110)", "note": "Its cell has 120 sites. In r²SCAN the Mo vacancy on (110) forms for under 0.15 eV, so in equilibrium this face wouldn't stay as it was cut. In r²SCAN the Si adatom on (110) forms for under 0.15 eV, so in equilibrium this face wouldn't stay as it was cut.", "r²SCAN": 0.77, "PBEsol": 0.65, "RPBE": 0.66}, {"member": "(112)", "note": "Its cell has 196 sites. Its face's top atoms have shifted, to a form that DFT puts under the ideal cut. Its lowest form, or one on its route, disturbs atoms half a cell apart, and so feels its own image. A larger cell could change its energies by more than in our tests. No wider cell was run, for its cost. In r²SCAN the Si adatom on (112) forms for under 0.15 eV, so in equilibrium this face wouldn't stay in this form.", "r²SCAN": 0.74, "PBEsol": 0.72, "RPBE": 0.64}]}]}